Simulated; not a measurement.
{"formula": "Y3Zn3Si", "space_group": "Imm2", "property": "plasma frequency and Fermi velocity", "method": {"name": "r²SCAN", "program": "The DFT code and BoltzTraP2 26.3.1", "known_error": "In our tests on 28 metals, its plasma frequencies missed the measured ones by 13% in the median and were mostly too high, most of all in the magnets Fe and FeSn, at 1.7 and 2.6 times the measured."}, "notes": ["BoltzTraP2 interpolated the bands from 282 irreducible k-points. The sums over the Fermi surface are at 300 K, without spin–orbit coupling. The plasma frequency is Drude's, unscreened. All electrons are taken to have one mean free path λ, which isn't calculated. Correlations that make electrons heavier are left out.", "These are the figures of the magnetic order that is given, and can change much with that order.", "The remaining notes are on the crystal's structure and ground state.", "r²SCAN can give a metal moments that are too large, or that the real one lacks, and can choose the wrong order."], "caution": "The crystal's structure or ground state is in some doubt; see the notes after the results.", "values": {"plasma_frequency_eV": 3.48, "rms_fermi_velocity_1e5_m_per_s": 3.8, "resistivity_times_mean_free_path_1e-16_ohm_m2": 16.3, "lowest_plasma_frequency_eV": 2.1, "highest_plasma_frequency_eV": 4.06, "resistivity_times_mean_free_path_along_best_axis_1e-16_ohm_m2": 11.6, "resistivity_times_mean_free_path_along_worst_axis_1e-16_ohm_m2": 47.3, "spin_polarisation_of_current_percent": 6}, "structure": {"cell": {"a": 4.022, "b": 4.093, "c": 18.699}, "sites": [["Y", "2a", 0, 0, 0], ["Y", "2a", 0, 0, 0.3744], ["Y", "2b", 0, 0.5, 0.1789], ["Zn", "2a", 0, 0, 0.5463], ["Zn", "2a", 0, 0, 0.8248], ["Zn", "2b", 0, 0.5, 0.7486], ["Si", "2b", 0, 0.5, 0.6203]], "relaxed_in": "r²SCAN", "starting_structure": "a calculated one from the Alexandria database"}, "ground_state": {"method": "r²SCAN", "program": "dft", "energy_above_hull_meV_per_atom": 64, "magnetic_order": "ferromagnetic", "kind_of_order_is_decided_in_this_method": false}, "notes_on_the_results": {"notes": ["The plasma frequency is 4.06 eV along b, 3.93 along a and 2.10 along c, with a root mean square of 3.48.", "The resistivity times λ is 11.6 × 10⁻¹⁶ Ω m² along b, 13.0 along a and 47.3 along c, with a harmonic mean of 16.3.", "The mean plasma frequency is 2.53 eV for the majority spin and 2.39 eV for the minority spin, which add in squares. In these sums the two spins have 0.38 and 0.33 states per eV and atom, with root-mean-square velocities of 3.78 and 3.82 × 10⁵ m/s. With one relaxation time, the current's spin polarisation is 6%, in favour of the majority spin.", "The remaining notes are on the crystal's structure and ground state.", "The magnetic order is undecided, since a rougher run with opposed spins, which are slight within the atomic spheres, ended near or below parallel spins and wasn't followed up."]}, "run_times": {"this_property": ["r²SCAN single point with band energies, 3 runs (7 atoms, 576 k-points, spin-polarised): from 21 s (bands at 282 k-points) to 27 s (bands at 320 k-points) on 16 vCPUs (AMD EPYC), summing to 73 s.", "BoltzTraP2, band interpolation and Boltzmann transport, 2 runs (7 atoms, 10 bands): 4 s (98 irreducible k-points) and 5 s (282 irreducible k-points) on 4 vCPUs (AMD EPYC).", "Together these used 20 vCPU-minutes."]}}